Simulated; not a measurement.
{"formula": "CaAg2GaF8", "space_group": "P2/m", "property": "refractive index and optical absorption", "method": {"name": "r²SCAN by independent particles, moved to HSE06's gap, without excitons, local fields, phonons or spin–orbit coupling", "program": "dft", "known_error": "We have no test on magnets, and in our tests on 54 other crystals with direct gaps over 1.2 eV, it missed the refractive index measured below the gap by 3% on average."}, "notes": ["The onsets share the error of HSE06's gap. We have no test on such magnets, and in our tests on 44 magnetic insulators of 3d metals HSE06 missed the measured gap by 0.7 eV on average.", "Coordinates of k are in the reciprocal axes of the conventional cell.", "The remaining notes are on the crystal's structure and ground state.", "r²SCAN can choose the wrong magnetic order, or give one to a crystal that really has none."], "caution": "Some of these results are doubtful; see the notes after them.", "structure": {"cell": {"a": 4.952, "b": 6.7, "c": 5.233, "beta": 94.07}, "sites": [["Ag", "2i", 0, 0.2645, 0], ["Ca", "1g", 0.5, 0, 0.5], ["Ga", "1h", 0.5, 0.5, 0.5], ["F", "2m", 0.1347, 0, 0.2265], ["F", "2n", 0.1801, 0.5, 0.2725], ["F", "4o", 0.3631, 0.2888, 0.6954]], "relaxed_in": "r²SCAN", "starting_structure": "a calculated one from the Alexandria database"}, "values": {"refractive_index_at_long_wavelengths": 2.0, "electronic_permittivity": 4.37, "refractive_index_at_589_nm": 1.36, "refractive_index_at_589_nm_by_polarisation": {"along b": 0.9, "at 27° from a": 1.51, "at 31° from c": 1.66}, "birefringence_at_long_wavelengths": 1.321, "birefringence_at_589_nm": 0.761, "abbe_number": null, "onset_of_direct_absorption_at_1_per_μm_eV": 0.97, "onset_above_band_gap_eV": 0.03, "onset_of_direct_absorption_at_10_per_μm_eV": 1.02, "direct_absorption_at_589_nm_per_μm": 0.063, "efficiency_of_an_ideal_solar_cell_0.5_μm_thick_by_direct_absorption_percent": 16.3}, "ground_state": {"method": "r²SCAN", "program": "dft", "energy_above_hull_meV_per_atom": 55, "magnetic_order": "ferromagnetic", "kind_of_order_is_decided_in_this_method": false}, "notes_on_the_results": {"notes": ["Every transition is moved up by 0.51 eV, which makes the least direct gap 0.97 eV, as in HSE06. The band gap in HSE06 is 0.94 eV, and without phonons nothing is absorbed between the two.", "The transition across r²SCAN's least direct gap, at the zone-boundary point k = (0, 0.5, 0), is weak: its Kane energy 2|p|²/m is 0.08 eV, as a mean over polarisations. No transition at that point up to 3.0 eV higher has a mean Kane energy of 1 eV. But absorption is strong just above that gap, so the transition across the least direct gap doesn't describe the edge.", "Some polarisation reaches 1 per μm at 0.97 eV, and at 1.47 eV all of them do, a spread of 0.50 eV. The first polarisation lies along b and the last along b, 0° apart. In between, the strongest absorption falls back to 0.00 per μm, at 1.22 eV.", "Up to 8 eV, the mean ε₂, smoothed, has peaks of 11 at 1.1 eV and 1.3 at 4.2 eV.", "Light of 589 nm lies above the direct gap, so the index there is the real part of a complex one, which we haven't tested and which can change fast with the wavelength. The mean index rises by 0.3761 from 656 to 486 nm, for an Abbe number of 1.0, which doesn't count, since the crystal absorbs at or near those wavelengths.", "The mean indices, the absorption, its onsets and the efficiency are from n and k averaged over the three principal polarisations, whose permittivities are the eigenvalues of the complex tensor. The electronic permittivity is the mean of those eigenvalues in the static limit, and so needn't be the mean index squared. At 589 nm the three polarisations have indices of 0.90, 1.51 and 1.66, and coefficients 4πk/λ of 0.16, under 0.01 and 0.02 per μm. The onsets that are given for single polarisations are for linear ones, which needn't be these. Where the polarisations differ much, a real film or powder can be far from their mean, depending on its grains' size and orientation.", "Sunlight (AM1.5G) offers 51.3 mA/cm² above the band gap of 0.94 eV, of which a film 500 nm thick on a mirror, with no reflection at its front, absorbs 27.8. With only the radiative loss of a perfect absorber with that gap, a film's efficiency would be 16.3%. That is as uncertain as the absorption near the edge.", "At photon energies where a polarisation has a negative ε₁ and an ε₂ under 0.05, it reflects light and hardly absorbs it, so its k counts as zero in the absorption, the onsets and the efficiency. That holds for a uniform film, and for these smeared lines, which have no far tails. Lines with tails could absorb much of that light, and so could a film of very fine grains, unless all three ε₁ are negative. Counting that k would raise the efficiency from 16.3 to 21.5%. Part of the solar current comes from photon energies at which a polarisation has a negative ε₁, and a flat face would reflect over 90% of its light. Leaving those k out would lower the efficiency from 16.3 to 11.7%.", "The shift exceeds the gap that it corrects, so the strength of the absorption near the edge is uncertain. Where that absorption is strong, the index is uncertain too, even at long wavelengths. In a magnet one shift for all transitions is crude, and those within an ion's own shell, which colour many such crystals, are missing.", "The remaining notes are on the crystal's structure and ground state.", "The magnetic order is undecided, since the lowest states are too close to rank with confidence.", "Without a U, the gap in r²SCAN of a compound with moments on an open d shell can be several times too narrow."]}, "run_times": {"this_property": ["HSE06 single point with band energies (12 atoms, 45 k-points, bands at 8 k-points, spin-polarised): 24 s on 16 vCPUs (AMD EPYC).", "PBEsol+U single point, 2 runs (12 atoms, 20 k-points, spin-polarised): 7 to 8 s each on 4 vCPUs (AMD EPYC).", "PBEsol+U search for the lowest filling of the orbitals (12 atoms, 20 k-points, spin-polarised, light settings): 7 s on 4 vCPUs (AMD EPYC).", "HSE06 single point with band energies (12 atoms, 45 k-points, bands at 8 k-points, spin-polarised): 3.0 min on 16 vCPUs (AMD EPYC).", "r²SCAN single point with independent-particle optics, 2 runs (12 atoms, 256 k-points, spin-polarised): 34 s (1 k-point for the optics, 20 empty bands) and 11 min (43 empty bands) on 16 vCPUs.", "Together these used 4.0 vCPU-hours."]}}